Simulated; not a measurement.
{"formula": "HfNbMo14", "space_group": "Cmmm", "property": "plasma frequency and Fermi velocity", "method": {"name": "r²SCAN", "program": "The DFT code and BoltzTraP2 26.3.1", "known_error": "In our tests on 28 metals, its plasma frequencies missed the measured ones by 13% in the median and were mostly too high, most of all in the magnets Fe and FeSn, at 1.7 and 2.6 times the measured."}, "notes": ["BoltzTraP2 interpolated the bands from 2475 irreducible k-points. The sums over the Fermi surface are at 300 K, without spin–orbit coupling. The plasma frequency is Drude's, unscreened. All electrons are taken to have one mean free path λ, which isn't calculated. Correlations that make electrons heavier are left out."], "structure": {"cell": {"a": 6.346, "b": 8.989, "c": 9.001}, "sites": [["Hf", "2a", 0, 0, 0], ["Nb", "2b", 0.5, 0, 0], ["Mo", "2c", 0.5, 0, 0.5], ["Mo", "2d", 0, 0, 0.5], ["Mo", "4e", 0.25, 0.25, 0], ["Mo", "4f", 0.25, 0.25, 0.5], ["Mo", "8n", 0, 0.2496, 0.2526], ["Mo", "8o", 0.2518, 0, 0.2585]], "relaxed_in": "r²SCAN", "starting_structure": "a calculated one from the Alexandria database"}, "values": {"plasma_frequency_eV": 7.0, "rms_fermi_velocity_1e5_m_per_s": 7.85, "resistivity_times_mean_free_path_1e-16_ohm_m2": 8.45, "lowest_plasma_frequency_eV": 6.58, "highest_plasma_frequency_eV": 7.27, "resistivity_times_mean_free_path_along_best_axis_1e-16_ohm_m2": 7.79, "resistivity_times_mean_free_path_along_worst_axis_1e-16_ohm_m2": 9.62}, "ground_state": {"method": "r²SCAN", "program": "dft", "energy_above_hull_meV_per_atom": 17, "magnetic_order": "none"}, "notes_on_the_results": {"notes": ["The plasma frequency is 7.27 eV along a, 7.14 along b and 6.58 along c, with a root mean square of 7.00. On their own k-mesh, these sums have 0.49 states per eV and atom at the Fermi level.", "The resistivity times λ is 7.79 × 10⁻¹⁶ Ω m² along a, 8.14 along b and 9.62 along c, with a harmonic mean of 8.45."]}, "run_times": {"this_property": ["r²SCAN single point with band energies, 13 runs (16 atoms, 180 k-points): from 12 s (bands at 64 k-points) to 50 s (bands at 619 k-points) on 16 vCPUs (AMD EPYC), summing to 7.2 min.", "BoltzTraP2, band interpolation and Boltzmann transport, 5 runs (16 atoms): from 12 s (18 bands, 64 irreducible k-points) to 56 s (21 bands, 2,475 irreducible k-points) on 4 vCPUs (AMD EPYC), summing to 2.2 min.", "Together these used 2.1 vCPU-hours."]}}